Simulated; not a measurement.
{"formula": "Rb2FeIF6", "space_group": "I4/mmm", "property": "electric field gradients and quadrupole couplings", "method": {"name": "r²SCAN+U (U = 2.5 eV on Fe)", "program": "dft", "known_error": "In our tests on 74 crystals, none a known magnet or with a U, 83 quadrupole couplings lay typically 10% from the measured ones, but small ones can be far off, and in four salts with nearly degenerate d orbitals Fe's Mössbauer splittings were mostly 1.6 to 3 times too large."}, "notes": ["The gradients are for atoms at rest. Vzz is the tensor's principal value of largest size. A coupling is the size of eQVzz/h, for the isotope's tabulated quadrupole moment Q (Stone, IAEA, INDC(NDS)-0833, 2021). A site's number counts its element's sites in the structure's order.", "Spin–orbit coupling is left out, which can move the gradients at and beside I. In our tests it moved some heavy elements' by next to nothing, and Bi's in Bi₂Se₃ by over half.", "The gradients are those of the magnetic state, whose order, uneven filling of the orbitals or slight distortion can give a site a gradient or an asymmetry that the structure's symmetry forbids. Where it makes a site's atoms differ, the largest is given. An NQR line leaves out the hyperfine field of that order, which would split it.", "The remaining notes are on the crystal's structure and ground state.", "In our tests on five chlorides and bromides, the gap in r²SCAN with a U was up to 1.5 eV too narrow. We have tested no fluoride, whose gap may be several eV too narrow.", "r²SCAN+U can choose the wrong magnetic order, or give one to a crystal that really has none."], "structure": {"cell": {"a": 7.097, "c": 8.258}, "sites": [["Rb", "4d", 0, 0.5, 0.25], ["Fe", "2a", 0, 0, 0], ["I", "2b", 0, 0, 0.5], ["F", "4e", 0, 0, 0.2445], ["F", "8h", 0.1887, 0.1887, 0]], "relaxed_in": "r²SCAN+U (U = 2.5 eV on Fe)", "starting_structure": "a calculated one from the Alexandria database"}, "values": {"sites": {"Rb": {"Vzz_1e21_V_per_m2": 0.61, "asymmetry": 0.0, "isotope": "87Rb", "quadrupole_coupling_size_MHz": 1.98, "highest_NQR_line_MHz": 0.99}, "Fe": {"Vzz_1e21_V_per_m2": 11.6, "asymmetry": 0.0}, "I": {"Vzz_1e21_V_per_m2": 233, "asymmetry": 0.0, "Vzz_axis": "along c (towards a neighbouring F)", "isotope": "127I", "quadrupole_coupling_size_MHz": 3879, "highest_NQR_line_MHz": 1164}, "F1": {"Vzz_1e21_V_per_m2": 18.1, "asymmetry": 0.0}, "F2": {"Vzz_1e21_V_per_m2": 4.72, "asymmetry": 0.32}}}, "ground_state": {"method": "r²SCAN+U", "program": "dft", "energy_above_hull_meV_per_atom": 173, "magnetic_order": "antiferromagnetic"}, "notes_on_the_results": {"notes": ["By Löwdin's projections, I's p orbital along the axis of Vzz holds 0.52 electrons, and the two across it 1.96 each on average. These counts move charge from anions to cations, so they compare only between sites with like neighbours, and to about 0.03 electron. In our tests such counts followed large changes of a gradient, but not always those of about 10%."]}, "run_times": {"this_property": ["r²SCAN+U single point with electric field gradients (20 atoms, 108 k-points, spin-polarised): 25 s on 16 vCPUs (Intel Xeon).", "r²SCAN+U single point (20 atoms, 108 k-points, spin-polarised): 56 s on 16 vCPUs (Intel Xeon).", "Together these used 22 vCPU-minutes."]}}